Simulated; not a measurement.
{"formula": "Ba2YInSe5", "space_group": "Cmc2_1", "property": "the gap and the moments in a hybrid functional", "method": {"name": "a hybrid functional, starting from the crystal as relaxed in r²SCAN+rVV10", "program": "dft", "settings": {"hybrid": "B3LYP"}, "run_in": "B3LYP", "as_run": ["The DFT code calculated the crystal as relaxed in r²SCAN+rVV10, with no atom moved, in B3LYP, which has 20% exact exchange at every range, with parameters fitted to molecules."], "in_general": "Bands and any moments are made self-consistent in the hybrid from the ground state's magnetic order, with atoms held and without spin–orbit coupling. The less a crystal screens, the more exact exchange it needs. In our tests against 125 nonmagnetic solids' measured gaps, HSE06 was mostly nearer where PBE0 gave under 5 eV, which averaged 0.5 too wide. PBE0 was nearer above. Beyond 6.5 eV both fell short. The DFT code gives the levels and the moments, and our own scripts find the band edges among them."}, "notes": ["The DFT code calculated the crystal as relaxed in r²SCAN+rVV10, with no atom moved, in B3LYP, which has 20% exact exchange at every range, with parameters fitted to molecules."], "structure": {"cell": {"a": 4.27, "b": 18.811, "c": 13.322}, "sites": [["Ba", "4a", 0, 0.1172, 0], ["Ba", "4a", 0, 0.1325, 0.3679], ["Y", "4a", 0, 0.2107, 0.6639], ["In", "4a", 0, 0.4482, 0.2449], ["Se", "4a", 0, 0.05, 0.6314], ["Se", "4a", 0, 0.291, 0.0238], ["Se", "4a", 0, 0.3129, 0.3127], ["Se", "4a", 0, 0.3568, 0.6813], ["Se", "4a", 0, 0.4948, 0.9163]], "relaxed_in": "r²SCAN+rVV10", "starting_structure": "a measured one from the Crystallography Open Database"}, "values": {"band_gap_by_B3LYP_in_eV": 2.34}, "notes_on_the_results": {"notes": ["Band gap (B3LYP): 2.34 eV, direct, at Γ. r²SCAN+rVV10's own gap is 1.58 eV, and direct."]}, "run_times": {"this_calculation": ["B3LYP single point with band energies (18 atoms, 20 k-points, bands at 2 k-points): 31 s on 32 vCPUs (AMD EPYC)."]}}